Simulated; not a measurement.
{"material": "amorphous SiO₂/largely crystalline HfO₂ with an oxide layer of V, at 3.6×10¹⁴ cations/cm²", "family": "thinner and thicker dipole layers between amorphous silica and largely crystalline hafnia", "design": {"dopant": "V", "codopant": null, "share": 50, "cations": 4}, "added_cations_1e14_per_cm2": {"V": 3.63}, "method": "Learned potentials made this structure. NEP89 quenched the two films, and PET-MAD relaxed them, and then, with every mass set to 25 u, melted the middle of the stack at 5000 K, held it at 3200 K for 4.5 ps, cooled it to 1400 K in 9 ps and then to 100 K, and relaxed it. r²SCAN at 500 eV (PAW, Γ point, dipole correction) then relaxed it for up to 12 steps, towards 0.12 eV/Å. Atoms tagged 0 stayed where the potentials put them, and those tagged 2 moved as one body. The undoped stacks' and crystalline oxides' values were calculated beforehand in the DFT code, with the same PAW files. A threshold shift is the vacuum step of a blank, which is the same stack with a layer of HfO₂, less this stack's. The blank's layer has as many cations as this one. What HSE06 adds to the blank is taken from a blank with eight. No cell was tested for whether bonds still join the silica to the hafnia.", "check_against_measurements": "At this dose the method failed its check. With La, Al and Y, mean shifts from the blank were 0.165 V off, where predicting no shift gives 0.166, though the three came out in the measured order. From the stack with no layer, which wasn't the check's zero, they were 0.05 V off. The measured values were interpolated or scaled from other doses, and the other elements and quantities are unchecked at this one. No measured shift was compared for V.", "limits": "There is no silicon channel, gate metal or fixed charge, and the layer was put at the interface by hand. The potentials have no explicit long-range electrostatics. PET-MAD's energies favour large dipoles more than r²SCAN's do, so it probably exaggerates differences between layers. The slab's free faces can set its gap. The melt's height is fixed by an assumed volume for each oxide, which the added thickness mostly repeats.", "note": "This is one small glass. Its step scatters from glass to glass by 0.6 to 1.2 V, depending on the layer, so only the mean of many is a prediction. A state's shares are as the DFT code divides it among the atoms, and another division would give other shares.", "zero_of_the_shifts": "The blank only adds HfO₂ to HfO₂, which should shift nothing, yet its vacuum step lies 0.21 ± 0.05 V from that of the stack with no layer, for an unknown cause. So the zero of these shifts is unsure by about that much, and those from the blank were mostly more negative than the measured ones. This layer's mean shift is negative from the blank and positive from the stack with no layer, so the calculation doesn't show which way it moves a threshold.", "threshold_shift_of_all_cells_V": {"mean": -0.183, "standard_error": 0.064, "cells": 127, "mean_from_the_stack_with_no_layer": 0.032}, "r2SCAN": {"vacuum_step_hafnia_less_silica_eV": -0.588, "slab_gap_eV": 2.066, "highest_filled_state_shares": {"O": 0.96, "Si": 0.0, "Hf": 0.04, "V": 0.0}, "lowest_empty_state_shares": {"O": 0.25, "Si": 0.01, "Hf": 0.03, "V": 0.71}, "threshold_shift_V": -0.793, "largest_force_left_eV_per_angstrom": 0.116, "dopants": {"V": {"effective_coordination_number": 3.88, "oxygen_bond_angstrom": 1.717, "share_of_its_oxygens_on_Si": 0.41, "share_of_its_oxygens_on_Hf": 0.47}}, "Si_O_Si_bridges": 41, "oxygens_on_one_Si": 14, "O_O_bonds": 0}, "structure_from_the_learned_potentials": {"cell_angstrom": [10.5, 10.5, 28.0], "elements": "O O Si O O O O O O O Si O O O Si Si O O Si Si O O Si Si O O Si O Si Si O Si Si Si Si Si O Si Si O Si O Si O O O O O Si O O O O O O Si O O O O O O O Si O O Si O O O O O Hf O O Hf O O O O O Hf Hf Hf O Hf O O O O Hf O O O Hf O O Hf Hf O O O O O O O Hf O O O Hf Hf Hf O O O O O O O O Hf O O O Hf Hf Hf O Hf O Hf O O Hf O O O O Hf Hf Hf O O V V O V O V O O O O O O O O", "tags": "01011101001011010000100101111100011100000000010100001111011111011111100021121221221111222221221111221121121221112112212122112112122221121122122111111111111111", "positions_angstrom": [[8.918, 8.432, 8.179], [3.134, 0.41, 11.868], [9.775, 1.052, 6.945], [8.034, 10.468, 10.102], [4.424, 4.439, 11.519], [10.091, 6.08, 12.228], [4.837, 8.443, 7.777], [7.878, 3.483, 17.181], [6.283, 1.078, 8.393], [0.777, 1.049, 6.358], [4.835, 8.228, 13.52], [5.702, 6.305, 5.348], [10.302, 9.259, 10.068], [4.712, 6.45, 9.728], [7.134, 6.383, 6.221], [5.838, 1.266, 16.188], [3.78, 4.45, 5.094], [2.109, 9.531, 5.233], [1.842, 8.138, 6.074], [5.511, 2.351, 7.747], [4.939, 5.462, 19.345], [2.535, 3.349, 7.047], [4.111, 5.93, 5.744], [8.577, 3.661, 10.297], [6.579, 3.515, 7.524], [6.233, 8.272, 14.376], [9.636, 0.192, 9.948], [2.584, 6.124, 11.355], [7.682, 7.516, 14.301], [9.611, 7.916, 9.537], [4.159, 5.885, 7.368], [8.142, 3.76, 7.246], [2.794, 3.078, 8.616], [0.789, 2.367, 10.824], [2.328, 1.244, 12.986], [8.552, 6.245, 11.694], [8.94, 2.442, 6.646], [2.239, 0.499, 5.931], [9.228, 8.556, 6.588], [8.087, 7.658, 5.819], [5.133, 6.892, 8.211], [8.111, 5.044, 6.221], [3.501, 2.99, 5.783], [4.367, 2.756, 8.816], [4.866, 2.257, 6.273], [10.141, 3.501, 10.722], [2.849, 6.98, 5.425], [4.458, 6.672, 13.256], [3.508, 9.333, 8.106], [3.264, 0.193, 7.212], [6.653, 6.576, 7.763], [2.259, 8.384, 7.643], [8.446, 7.294, 10.461], [3.937, 6.837, 15.965], [1.693, 2.52, 12.153], [4.295, 10.14, 11.108], [0.204, 7.961, 6.131], [2.757, 4.545, 9.364], [7.516, 2.436, 10.405], [4.835, 8.94, 12.073], [5.576, 0.602, 10.854], [5.51, 2.877, 15.978], [8.663, 4.085, 8.757], [6.833, 1.03, 9.95], [3.645, 9.661, 9.683], [7.968, 4.821, 11.231], [3.664, 5.368, 10.401], [1.722, 2.225, 9.463], [2.771, 2.031, 18.011], [9.102, 10.183, 6.336], [2.8, 1.732, 5.0], [9.939, 0.973, 8.565], [10.296, 8.008, 22.573], [10.354, 3.158, 18.244], [4.327, 0.782, 16.473], [6.796, 2.76, 22.575], [2.182, 9.955, 16.423], [1.549, 4.054, 22.947], [3.296, 1.285, 21.186], [4.926, 10.485, 19.303], [10.294, 9.26, 20.99], [3.296, 2.759, 22.573], [3.219, 0.045, 18.17], [10.311, 9.206, 18.828], [6.547, 0.898, 14.74], [6.701, 4.18, 18.778], [8.546, 1.615, 23.0], [3.296, 6.536, 21.188], [6.797, 6.535, 21.187], [8.544, 9.304, 22.947], [8.546, 5.423, 21.475], [10.206, 5.204, 16.605], [10.297, 6.538, 21.184], [1.545, 1.613, 22.998], [0.616, 0.25, 15.481], [10.153, 9.339, 16.816], [10.129, 7.25, 18.267], [10.346, 5.066, 18.739], [3.296, 8.009, 22.575], [5.046, 1.613, 22.999], [8.637, 10.192, 19.283], [1.195, 8.228, 12.041], [10.295, 1.286, 21.187], [7.958, 6.305, 15.409], [5.234, 2.91, 18.94], [5.047, 6.863, 22.999], [3.279, 2.716, 15.921], [6.795, 9.259, 20.991], [10.295, 4.01, 20.993], [8.613, 1.002, 12.988], [4.838, 6.795, 17.81], [6.943, 4.446, 15.597], [6.797, 8.008, 22.574], [1.723, 5.16, 19.356], [9.27, 1.168, 15.69], [5.042, 4.054, 22.948], [8.542, 4.055, 22.949], [3.365, 4.411, 17.071], [6.796, 1.286, 21.188], [3.488, 8.416, 17.736], [8.548, 6.863, 23.0], [5.046, 0.173, 21.475], [6.312, 8.057, 18.03], [1.46, 10.277, 19.197], [3.296, 4.009, 20.99], [3.394, 3.72, 18.896], [6.71, 9.803, 18.768], [1.545, 0.174, 21.472], [6.15, 5.386, 17.17], [5.046, 5.424, 21.475], [5.045, 9.303, 22.948], [8.544, 0.174, 21.474], [6.796, 4.008, 20.992], [8.434, 5.212, 19.381], [9.927, 7.297, 16.182], [1.544, 9.304, 22.946], [8.414, 3.323, 14.612], [6.798, 0.622, 17.301], [3.296, 9.258, 20.99], [10.296, 2.759, 22.575], [9.857, 3.168, 16.41], [1.545, 5.424, 21.475], [1.545, 6.863, 23.0], [1.343, 7.52, 15.593], [4.486, 4.94, 13.232], [2.903, 8.188, 15.921], [1.134, 2.211, 15.843], [8.141, 1.554, 14.376], [6.01, 4.523, 13.804], [0.988, 6.822, 11.378], [7.614, 6.834, 12.846], [3.411, 4.303, 14.314], [1.152, 0.302, 13.636], [0.367, 6.878, 9.691], [8.993, 8.375, 14.681], [3.278, 1.746, 14.161], [3.653, 8.876, 14.467], [10.439, 1.023, 11.045]]}, "structure_after_r2SCAN": {"cell_angstrom": [10.5, 10.5, 28.0], "elements": "O O Si O O O O O O O Si O O O Si Si O O Si Si O O Si Si O O Si O Si Si O Si Si Si Si Si O Si Si O Si O Si O O O O O Si O O O O O O Si O O O O O O O Si O O Si O O O O O Hf O O Hf O O O O O Hf Hf Hf O Hf O O O O Hf O O O Hf O O Hf Hf O O O O O O O Hf O O O Hf Hf Hf O O O O O O O O Hf O O O Hf Hf Hf O Hf O Hf O O Hf O O O O Hf Hf Hf O O V V O V O V O O O O O O O O", "tags": "01011101001011010000100101111100011100000000010100001111011111011111100021121221221111222221221111221121121221112112212122112112122221121122122111111111111111", "positions_angstrom": [[8.918, 8.432, 8.179], [3.14, 0.551, 11.882], [9.775, 1.052, 6.945], [8.031, 10.525, 10.134], [4.457, 4.537, 11.56], [10.103, 6.125, 12.217], [4.837, 8.443, 7.777], [7.844, 3.795, 17.226], [6.283, 1.078, 8.393], [0.777, 1.049, 6.358], [4.82, 8.417, 13.531], [5.702, 6.305, 5.348], [10.278, 9.287, 10.084], [4.716, 6.466, 9.725], [7.134, 6.383, 6.221], [5.807, 1.563, 16.232], [3.78, 4.45, 5.094], [2.109, 9.531, 5.233], [1.842, 8.138, 6.074], [5.511, 2.351, 7.747], [4.858, 5.768, 19.375], [2.535, 3.349, 7.047], [4.111, 5.93, 5.744], [8.554, 3.707, 10.308], [6.579, 3.515, 7.524], [6.257, 8.498, 14.308], [9.633, 0.229, 9.967], [2.599, 6.174, 11.349], [7.7, 7.728, 14.29], [9.609, 7.944, 9.545], [4.159, 5.885, 7.368], [8.142, 3.76, 7.246], [2.794, 3.078, 8.616], [0.775, 2.415, 10.821], [2.348, 1.408, 13.002], [8.554, 6.297, 11.718], [8.94, 2.442, 6.646], [2.239, 0.499, 5.931], [9.228, 8.556, 6.588], [8.087, 7.658, 5.819], [5.133, 6.892, 8.211], [8.111, 5.044, 6.221], [3.501, 2.99, 5.783], [4.367, 2.756, 8.816], [4.866, 2.257, 6.273], [10.115, 3.535, 10.724], [2.849, 6.98, 5.425], [4.415, 6.86, 13.316], [3.508, 9.333, 8.106], [3.264, 0.193, 7.212], [6.653, 6.576, 7.763], [2.259, 8.384, 7.643], [8.446, 7.32, 10.461], [3.906, 7.124, 16.002], [1.682, 2.642, 12.131], [4.258, 10.239, 11.095], [0.204, 7.961, 6.131], [2.78, 4.548, 9.377], [7.481, 2.493, 10.402], [4.799, 9.043, 12.047], [5.551, 0.68, 10.84], [5.474, 3.167, 16.022], [8.663, 4.085, 8.757], [6.822, 1.076, 9.957], [3.616, 9.712, 9.679], [7.96, 4.873, 11.253], [3.674, 5.391, 10.41], [1.701, 2.249, 9.456], [2.708, 2.3, 18.06], [9.102, 10.183, 6.336], [2.8, 1.732, 5.0], [9.939, 0.973, 8.565], [10.211, 8.303, 22.606], [10.308, 3.456, 18.273], [4.299, 1.068, 16.521], [6.71, 3.056, 22.608], [2.153, 10.252, 16.427], [1.463, 4.349, 22.98], [3.21, 1.58, 21.219], [4.854, 10.779, 19.338], [10.209, 9.555, 21.022], [3.21, 3.054, 22.606], [3.152, 0.323, 18.209], [10.23, 9.498, 18.868], [6.537, 1.218, 14.78], [6.631, 4.483, 18.815], [8.461, 1.91, 23.033], [3.21, 6.831, 21.221], [6.712, 6.83, 21.22], [8.459, 9.599, 22.98], [8.461, 5.718, 21.508], [10.178, 5.498, 16.624], [10.211, 6.833, 21.217], [1.459, 1.908, 23.031], [0.572, 0.517, 15.492], [10.112, 9.624, 16.842], [10.079, 7.541, 18.299], [10.27, 5.374, 18.773], [3.211, 8.304, 22.608], [4.96, 1.908, 23.032], [8.564, 10.488, 19.317], [1.201, 8.28, 12.001], [10.21, 1.582, 21.22], [7.906, 6.584, 15.467], [5.16, 3.228, 18.954], [4.961, 7.158, 23.032], [3.237, 2.961, 15.946], [6.71, 9.554, 21.024], [10.21, 4.305, 21.026], [8.596, 1.317, 13.015], [4.788, 7.088, 17.842], [6.912, 4.734, 15.656], [6.712, 8.303, 22.607], [1.645, 5.454, 19.381], [9.237, 1.462, 15.71], [4.956, 4.349, 22.981], [8.457, 4.35, 22.982], [3.292, 4.664, 17.08], [6.711, 1.581, 21.221], [3.466, 8.723, 17.736], [8.463, 7.158, 23.033], [4.96, 0.468, 21.508], [6.257, 8.357, 18.07], [1.384, 10.553, 19.216], [3.21, 4.304, 21.022], [3.309, 4.006, 18.921], [6.638, 10.099, 18.812], [1.459, 0.469, 21.505], [6.086, 5.68, 17.198], [4.96, 5.719, 21.508], [4.96, 9.598, 22.981], [8.459, 0.469, 21.507], [6.71, 4.303, 21.024], [8.358, 5.515, 19.417], [9.919, 7.588, 16.215], [1.458, 9.599, 22.978], [8.406, 3.641, 14.654], [6.763, 0.918, 17.344], [3.211, 9.553, 21.023], [10.211, 3.054, 22.608], [9.846, 3.465, 16.443], [1.46, 5.719, 21.508], [1.459, 7.158, 23.033], [1.33, 7.826, 15.616], [4.464, 5.124, 13.256], [2.892, 8.496, 15.933], [1.105, 2.472, 15.857], [8.119, 1.881, 14.403], [5.978, 4.749, 13.853], [1.002, 6.856, 11.373], [7.672, 6.945, 12.88], [3.365, 4.51, 14.321], [1.158, 0.494, 13.662], [0.372, 6.912, 9.697], [9.012, 8.596, 14.646], [3.271, 1.968, 14.171], [3.683, 9.144, 14.476], [10.441, 1.063, 11.055]]}, "run_times": ["melt and quench of 2 cells with the learned potential PET-MAD, 64 runs (158 atoms): 4,164 to 5,514 s each on 4 vCPUs (AMD EPYC).", "r²SCAN relaxation, 128 runs (158 atoms): 107 to 878 s each on 16 vCPUs (AMD EPYC, Intel Xeon).", "HSE06 single point, 4 runs (158 atoms): 490 to 1,251 s each on 16 vCPUs (AMD EPYC, Intel Xeon)."]}